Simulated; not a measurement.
{"formula": "YIn3S6", "space_group": "P2_1/m", "property": "effective masses", "method": {"name": "r²SCAN without spin–orbit coupling or phonons, as the bare bands' conductivity masses, averaged over each edge's carriers at 300 K", "program": "The DFT code and BoltzTraP2 26.3.1", "known_error": "In our tests against HSE06 with spin–orbit coupling, r²SCAN's mean masses were 8% off for the electrons of 12 semiconductors and 13% off for the holes of nine, which were mostly too light."}, "notes": ["A carrier's mass is the harmonic mean over directions.", "The distance to the next band is the least at one k-point, among the states within 0.1 eV of the edge.", "Coordinates of k are in the reciprocal axes of the conventional cell.", "The remaining notes are on the crystal's structure and ground state.", "The gap in r²SCAN is typically 20 to 30% too narrow, by our tests."], "structure": {"cell": {"a": 10.85, "b": 3.852, "c": 11.221, "beta": 111.95}, "sites": [["Y", "2e", 0.2019, 0.25, 0.051], ["In", "2e", 0.334, 0.25, 0.4387], ["In", "2e", 0.5962, 0.25, 0.1692], ["In", "2e", 0.9824, 0.25, 0.7048], ["S", "2e", 0.1049, 0.25, 0.4515], ["S", "2e", 0.2396, 0.25, 0.7976], ["S", "2e", 0.5616, 0.25, 0.3961], ["S", "2e", 0.5895, 0.25, 0.9283], ["S", "2e", 0.7606, 0.25, 0.7449], ["S", "2e", 0.9631, 0.25, 0.101]], "relaxed_in": "r²SCAN", "starting_structure": "a calculated one from the Alexandria database"}, "values": {"electron_mass_mₑ": 0.24, "electron_masses_by_direction_mₑ": {"at 10° from [10−1]": 0.21, "along b": 0.22, "at 8° from [101]": 0.31}, "electron_density_of_states_mass_mₑ": 0.23, "effective_density_of_conduction_states_at_300_K_per_cm3": 2.7e+18, "conduction_bottom_at": "Γ", "distance_to_the_next_conduction_band_eV": 0.41, "hole_mass_mₑ": 1.4, "hole_masses_by_direction_mₑ": {"along b": 0.98, "at 9° from c": 1.1, "at 9° from the normal to the bc plane": 6.8}, "hole_density_of_states_mass_mₑ": 2.7, "effective_density_of_valence_states_at_300_K_per_cm3": 1.1e+20, "valence_top_at": "near k = (0.43, 0.18, 0.03)", "distance_to_the_next_valence_band_eV": 0.23}, "ground_state": {"method": "r²SCAN", "program": "dft", "energy_above_hull_meV_per_atom": 34, "magnetic_order": "none"}, "run_times": {"this_property": ["r²SCAN single point with band energies, 6 runs (20 atoms, 24 k-points): from 13 s (bands at 44 k-points) to 38 s (bands at 320 k-points) on 16 vCPUs (AMD EPYC), summing to 2.7 min.", "r²SCAN single point with band energies (20 atoms, 24 k-points, bands at 1 k-point): 14 s on 4 vCPUs (AMD EPYC).", "BoltzTraP2, band interpolation and Boltzmann transport (20 atoms, 5 bands, 616 irreducible k-points): 20 s on 4 vCPUs (AMD EPYC).", "Together these used 46 vCPU-minutes."]}}